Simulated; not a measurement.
{"formula": "V23C6", "space_group": "Fm-3m", "property": "electron–phonon coupling and superconductivity", "method": {"name": "An attempt at harmonic phonons and their coupling to the electrons by linear response in r²SCAN, without spin–orbit coupling, and then at the isotropic Eliashberg equations, with an assumed μ* of 0.13, the conventional value (arXiv:cond-mat/9604124), which we take at the phonons' root mean square energy", "program": "dft", "known_error": "In our tests on 39 superconductors it gave 0.3 to 5.5 times the measured transition temperature, and typically 1.3 times, on 20 its λ was typically 1.5 times the value inferred from experiment, and a few metals that hardly superconduct, or don't, got transitions of up to 12 K."}, "notes": ["The DFT code relaxed the crystal again in r²SCAN, where its volume is the same. Linear response gave its harmonic phonons and their coupling to the electrons, on a mesh that stands for a supercell 15 Å wide. The electrons' smearing of 0.4 eV, with which the phonons were calculated, can hide a weak charge-density wave. For the sums over the Fermi surface, the phonons and their coupling were interpolated onto a much denser mesh.", "Spin fluctuations are left out, and if they are strong here they would lower the transition, or remove it.", "In our test, V and two compounds of Ni got three to five times their measured transitions, and other crystals that are rich in V, Cr or Ni may too."], "caution": "Some of these results are doubtful; see the notes after them.", "structure": {"cell": {"a": 10.955}, "sites": [["V", "4a", 0, 0, 0], ["V", "8c", 0.25, 0.25, 0.25], ["V", "32f", 0.3852, 0.3852, 0.3852], ["V", "48h", 0, 0.172, 0.172], ["C", "24e", 0.274, 0, 0]], "relaxed_in": "r²SCAN", "starting_structure": "a guess, made by putting other elements into another crystal's structure, and relaxing or resizing it with learned potentials"}, "values": {"electron_phonon_coupling_lambda": null, "superconducting_temperature_K": null}, "ground_state": {"method": "r²SCAN", "program": "dft", "energy_above_hull_meV_per_atom": 17, "magnetic_order": "antiferromagnetic", "kind_of_order_is_decided_in_this_method": false}, "notes_on_the_results": {"notes": ["No value is given. The ground state has moments, which a run in PBEsol didn't keep, and this calculation is of the crystal without them.", "The run's numbers follow all the same. They may be far off.", "Coupling: λ = 0.70, with 0.93 states per eV per atom at r²SCAN's Fermi level. The density of states is averaged over much less than 0.1 eV, and a mean over that range differs from it. The phonons that couple have a logarithmic mean of 23.3 meV and a root mean square of 28.0 meV, so λ⟨ω²⟩ = 552 meV². That product goes inversely as the mass of the atoms that move, so it weighs light atoms most, and compares the strength of scattering only between crystals of like masses. The highest phonon is 74.4 meV.", "Phonons under 23.7 meV give half of λ. By wavevector, the 49% of the zone that couples most strongly gives half. The three lowest of the 87 branches give 11%. By the atoms that move, V gives 0.67 and C gives 0.04.", "Transition: the isotropic Eliashberg equations give 6.8 K with an assumed repulsion of μ* = 0.13 at the phonons' root mean square energy, 9.2 K with 0.10 and 4.8 K with 0.16. McMillan's formula gives 7.3 K, and Allen and Dynes's 7.6 K.", "The anisotropic equations, which let the gap vary over the Fermi surface as it can in a clean crystal, and follow the density of states away from the Fermi level, give 7.9 K. At a quarter of that temperature, the middle 90% of the states at the Fermi level have gaps of 0.99 to 1.46 meV, a spread of 40% of their mean.", "The coupling makes the electrons 1 + λ = 1.70 times as heavy, and with that their heat capacity over the temperature is γ = 108.27 mJ/(mol K²) per formula unit. The bands alone give a plasma energy of E = 2.1 eV and a Fermi speed of v = 0.14 × 10⁶ m/s, in the mean over directions. Without defects, the London penetration depth is then ħc√(1 + λ)/E = 124 nm. Mitrović's fit gives a superconducting gap of Δ = 1.06 meV for the isotropic transition, and so a coherence length of ħv/(πΔ(1 + λ)) = 16.4 nm.", "With an eighth of the points on the mesh for the Fermi surface, λ comes out 1% higher, and the transition 0.2 K higher. The density of states on the mesh for the Fermi surface is 5% above the converged one, so λ is probably about as much too high. The figure that is given for the states at the Fermi level is the converged one, and not the mesh's. The phonons' own mesh wasn't refined.", "The remaining notes are on the crystal's structure and ground state.", "The magnetic order is undecided, since the lowest states are too close to rank with confidence. DFT often gives a metal weak moments that the real one lacks, so this one's may not be real."]}, "run_times": {"this_property": ["r²SCAN single point (29 atoms, 3×3×3 k-mesh): 6 s on 4 vCPUs (AMD EPYC).", "r²SCAN single point (29 atoms, 7×7×7 k-mesh): 15 s on 16 vCPUs (Intel Xeon).", "r²SCAN relaxation (29 atoms, 5×5×5 k-mesh, 3 steps): 13 s on 16 vCPUs (Intel Xeon).", "r²SCAN DFPT electron–phonon coupling with its ground state, Boltzmann resistivity and Eliashberg equations (29 atoms, 4×4×4 k-mesh, 2×2×2 q-mesh, 12×12×12 fine k- and q-mesh): 29 min on 60 vCPUs (Intel Xeon).", "Together these used 29 vCPU-hours."]}}